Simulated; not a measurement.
{"material": "amorphous SiO₂/largely crystalline HfO₂ with an oxide layer of Ag, at 10.9×10¹⁴ cations/cm²", "family": "thinner and thicker dipole layers between amorphous silica and largely crystalline hafnia", "design": {"dopant": "Ag", "codopant": null, "share": 50, "cations": 12}, "added_cations_1e14_per_cm2": {"Ag": 10.88}, "method": "Learned potentials made this structure. NEP89 quenched the two films, and PET-MAD relaxed them, and then, with every mass set to 25 u, melted the middle of the stack at 5000 K, held it at 3200 K for 4.5 ps, cooled it to 1400 K in 9 ps and then to 100 K, and relaxed it. r²SCAN at 500 eV (PAW, Γ point, dipole correction) then relaxed it for up to 12 steps, towards 0.12 eV/Å. Atoms tagged 0 stayed where the potentials put them, and those tagged 2 moved as one body. The undoped stacks' and crystalline oxides' values were calculated beforehand in the DFT code, with the same PAW files. A threshold shift is the vacuum step of a blank, which is the same stack with a layer of HfO₂, less this stack's. The blank's layer has as many cations as this one. What HSE06 adds to the blank is taken from a blank with eight. No cell was tested for whether bonds still join the silica to the hafnia.", "check_against_measurements": "At this dose the method failed its check. With La, Al and Y, mean shifts from the blank were 0.37 V off, where predicting no shift gives 0.29, though the three came out in the measured order. From the stack with no layer, which wasn't the check's zero, they were 0.20 V off. The measured values were interpolated or scaled from other doses, and the other elements and quantities are unchecked at this one. No measured shift was compared for Ag.", "limits": "There is no silicon channel, gate metal or fixed charge, and the layer was put at the interface by hand. The potentials have no explicit long-range electrostatics. PET-MAD's energies favour large dipoles more than r²SCAN's do, so it probably exaggerates differences between layers. The slab's free faces can set its gap. The melt's height is fixed by an assumed volume for each oxide, which the added thickness mostly repeats.", "note": "This is one small glass. Its step scatters from glass to glass by 0.6 to 1.2 V, depending on the layer, so only the mean of many is a prediction. A state's shares are as the DFT code divides it among the atoms, and another division would give other shares.", "zero_of_the_shifts": "The blank only adds HfO₂ to HfO₂, which should shift nothing, yet its vacuum step lies 0.41 ± 0.05 V from that of the stack with no layer, for an unknown cause. So the zero of these shifts is unsure by about that much, and those from the blank were mostly more negative than the measured ones.", "threshold_shift_of_all_cells_V": {"mean": -1.134, "standard_error": 0.082, "cells": 111, "mean_from_the_stack_with_no_layer": -0.73}, "r2SCAN": {"vacuum_step_hafnia_less_silica_eV": 0.618, "slab_gap_eV": 0.383, "highest_filled_state_shares": {"Si": 0.0, "O": 0.37, "Hf": 0.04, "Ag": 0.59}, "lowest_empty_state_shares": {"Si": 0.03, "O": 0.34, "Hf": 0.0, "Ag": 0.62}, "threshold_shift_V": -2.276, "largest_force_left_eV_per_angstrom": 0.029, "dopants": {"Ag": {"effective_coordination_number": 2.53, "oxygen_bond_angstrom": 2.241, "share_of_its_oxygens_on_Si": 0.48, "share_of_its_oxygens_on_Hf": 0.67}}, "Si_O_Si_bridges": 43, "oxygens_on_one_Si": 10, "O_O_bonds": 0}, "structure_from_the_learned_potentials": {"cell_angstrom": [10.5, 10.5, 29.0], "elements": "Si O Si Si Si O O O O Si O O Si O O O O O Si O O Si O O Si Si O Si O Si O O O O Si O O Si O Si O O O Si Si O Si Si Si O Si O O O Si O O O O O O O O Si O O O O O Si O O Hf O Hf O O O O O O Hf O O O Hf Hf O Hf O O Hf Hf Hf O O Hf O Hf O O Hf Hf Hf O Hf O O O Hf O O Hf Hf Hf O O O O O O Hf O O Hf O O O O O O O O O O Hf O O Hf Hf O O O O Ag Ag O Ag Ag O Ag Ag Ag Ag Ag Ag O O Ag O O Ag", "tags": "000010011100010000011100110110011101101110000110110000111001101111001000221212122212212122222111211121122122221122122121122111222221111112111111111111111111111111", "positions_angstrom": [[8.664, 9.329, 6.038], [10.185, 8.838, 5.977], [7.684, 6.596, 5.891], [7.259, 2.282, 8.317], [7.769, 8.591, 11.439], [2.057, 10.131, 5.959], [5.978, 1.662, 7.524], [2.755, 5.392, 10.887], [4.274, 7.191, 12.038], [2.861, 2.389, 8.864], [9.453, 3.037, 5.045], [3.985, 9.291, 7.435], [4.941, 5.082, 6.065], [10.187, 10.465, 9.412], [10.035, 4.465, 7.294], [1.264, 8.725, 8.023], [8.048, 9.364, 7.558], [1.68, 3.224, 8.091], [7.469, 8.053, 8.358], [4.439, 8.814, 14.15], [3.663, 7.347, 9.437], [3.354, 0.111, 10.664], [6.226, 5.941, 5.548], [8.746, 0.332, 5.428], [5.302, 4.421, 8.998], [4.012, 6.376, 10.692], [8.416, 2.32, 7.202], [9.07, 0.678, 10.366], [4.185, 3.277, 9.082], [5.539, 1.998, 5.978], [4.389, 0.881, 5.707], [0.463, 6.174, 12.104], [0.116, 8.035, 10.343], [7.846, 1.377, 9.52], [3.386, 0.126, 6.749], [2.729, 1.646, 10.298], [0.483, 4.794, 9.823], [2.026, 5.938, 5.912], [8.381, 10.086, 11.355], [5.29, 7.881, 13.151], [6.806, 3.725, 8.964], [6.88, 1.986, 5.055], [7.811, 8.13, 5.29], [4.512, 8.522, 8.736], [0.859, 4.606, 8.208], [9.706, 1.813, 11.342], [9.69, 3.632, 16.714], [1.22, 8.806, 6.402], [1.256, 5.002, 11.316], [5.275, 5.417, 10.271], [9.922, 4.499, 5.665], [8.8, 5.603, 5.269], [1.813, 5.718, 7.513], [5.887, 7.891, 8.217], [10.378, 7.678, 11.92], [8.514, 3.743, 15.6], [6.378, 8.678, 12.215], [4.932, 5.23, 7.668], [3.539, 5.602, 5.446], [2.036, 9.688, 10.396], [9.342, 3.688, 18.337], [0.9, 5.006, 5.148], [4.544, 9.797, 9.841], [0.784, 9.243, 9.492], [7.748, 8.036, 9.919], [8.772, 7.573, 12.196], [4.967, 3.49, 5.754], [1.839, 7.519, 5.659], [0.43, 8.757, 12.97], [8.409, 1.913, 5.631], [7.998, 6.759, 7.506], [3.024, 1.074, 7.992], [6.214, 5.171, 22.43], [7.326, 3.421, 22.139], [8.046, 10.346, 19.858], [10.047, 10.419, 21.942], [6.55, 1.661, 20.268], [7.657, 1.672, 23.953], [9.094, 8.605, 19.74], [4.848, 1.669, 23.905], [10.046, 3.414, 21.937], [3.55, 10.418, 23.528], [7.015, 1.693, 14.569], [2.078, 10.418, 22.136], [7.328, 10.424, 22.14], [2.476, 6.886, 20.002], [0.963, 1.668, 22.418], [1.365, 5.156, 20.423], [0.964, 8.669, 22.421], [2.406, 8.67, 23.951], [2.405, 1.671, 23.944], [8.802, 3.419, 23.526], [0.964, 5.167, 22.42], [2.64, 3.517, 19.98], [5.308, 7.618, 17.096], [3.136, 5.718, 16.003], [6.215, 8.673, 22.428], [4.127, 10.295, 18.311], [0.047, 8.801, 18.441], [10.315, 2.125, 16.617], [4.798, 10.422, 21.945], [5.103, 6.111, 15.735], [6.423, 3.223, 15.897], [8.802, 10.421, 23.528], [7.659, 5.17, 23.955], [5.392, 1.456, 18.475], [10.1, 1.67, 23.898], [4.849, 5.17, 23.904], [2.076, 6.919, 22.137], [6.212, 1.672, 22.429], [3.388, 5.246, 19.014], [5.034, 1.835, 16.546], [3.551, 6.918, 23.529], [3.548, 3.419, 23.528], [2.727, 10.41, 19.842], [10.045, 6.918, 21.938], [4.848, 8.668, 23.901], [1.671, 3.336, 18.27], [2.405, 5.168, 23.95], [1.319, 8.7, 20.288], [1.384, 10.473, 18.376], [8.804, 6.919, 23.529], [7.658, 8.675, 23.955], [1.382, 1.693, 20.312], [7.772, 3.328, 19.717], [6.709, 10.353, 18.272], [4.797, 6.919, 21.945], [10.1, 5.167, 23.894], [4.797, 3.419, 21.946], [2.077, 3.42, 22.133], [10.1, 8.664, 23.897], [6.535, 8.831, 20.314], [1.426, 7.031, 18.276], [6.525, 5.168, 16.662], [6.888, 5.0, 20.268], [0.098, 1.692, 18.618], [3.816, 1.872, 19.682], [7.326, 6.922, 22.145], [1.918, 5.254, 17.4], [5.379, 8.75, 18.669], [9.386, 0.042, 18.164], [3.765, 8.432, 19.846], [6.793, 2.904, 18.01], [9.676, 8.008, 16.865], [3.228, 3.855, 13.71], [8.407, 1.838, 13.06], [1.319, 3.798, 12.393], [4.712, 10.361, 15.649], [1.457, 1.429, 12.474], [5.968, 6.751, 14.045], [8.314, 0.64, 16.163], [10.144, 3.906, 13.928], [8.142, 6.552, 16.918], [5.379, 1.076, 13.285], [2.422, 9.006, 13.556], [10.261, 8.417, 14.962], [3.678, 0.33, 12.21], [9.072, 1.683, 19.987], [8.847, 3.829, 10.633], [0.274, 4.793, 16.337], [5.041, 4.146, 14.813], [8.072, 6.721, 19.855]]}, "structure_after_r2SCAN": {"cell_angstrom": [10.5, 10.5, 29.0], "elements": "Si O Si Si Si O O O O Si O O Si O O O O O Si O O Si O O Si Si O Si O Si O O O O Si O O Si O Si O O O Si Si O Si Si Si O Si O O O Si O O O O O O O O Si O O O O O Si O O Hf O Hf O O O O O O Hf O O O Hf Hf O Hf O O Hf Hf Hf O O Hf O Hf O O Hf Hf Hf O Hf O O O Hf O O Hf Hf Hf O O O O O O Hf O O Hf O O O O O O O O O O Hf O O Hf Hf O O O O Ag Ag O Ag Ag O Ag Ag Ag Ag Ag Ag O O Ag O O Ag", "tags": "000010011100010000011100110110011101101110000110110000111001101111001000221212122212212122222111211121122122221122122121122111222221111112111111111111111111111111", "positions_angstrom": [[8.664, 9.329, 6.038], [10.185, 8.838, 5.977], [7.684, 6.596, 5.891], [7.259, 2.282, 8.317], [7.776, 8.52, 11.429], [2.057, 10.131, 5.959], [5.978, 1.662, 7.524], [2.749, 5.332, 10.766], [4.204, 7.2, 11.903], [2.856, 2.382, 8.878], [9.453, 3.037, 5.045], [3.985, 9.291, 7.435], [4.941, 5.082, 6.065], [10.122, 10.394, 9.322], [10.035, 4.465, 7.294], [1.264, 8.725, 8.023], [8.048, 9.364, 7.558], [1.68, 3.224, 8.091], [7.469, 8.053, 8.358], [4.454, 8.48, 14.136], [3.637, 7.319, 9.342], [3.311, 0.079, 10.67], [6.226, 5.941, 5.548], [8.746, 0.332, 5.428], [5.31, 4.398, 8.982], [3.978, 6.341, 10.591], [8.416, 2.32, 7.202], [9.061, 0.624, 10.323], [4.191, 3.256, 9.062], [5.539, 1.998, 5.978], [4.389, 0.881, 5.707], [0.545, 6.171, 12.078], [0.106, 7.978, 10.279], [7.848, 1.388, 9.526], [3.386, 0.126, 6.749], [2.75, 1.633, 10.311], [0.448, 4.8, 9.791], [2.026, 5.938, 5.912], [8.338, 10.032, 11.292], [5.288, 7.66, 13.054], [6.801, 3.72, 8.928], [6.88, 1.986, 5.055], [7.811, 8.13, 5.29], [4.512, 8.522, 8.736], [0.859, 4.606, 8.208], [9.841, 1.672, 11.27], [9.927, 2.862, 16.414], [1.22, 8.806, 6.402], [1.259, 4.974, 11.245], [5.271, 5.407, 10.238], [9.922, 4.499, 5.665], [8.8, 5.603, 5.269], [1.813, 5.718, 7.513], [5.887, 7.891, 8.217], [10.414, 7.653, 11.866], [8.712, 3.114, 15.357], [6.388, 8.552, 12.213], [4.932, 5.23, 7.668], [3.539, 5.602, 5.446], [1.985, 9.695, 10.364], [9.633, 2.901, 18.033], [0.9, 5.006, 5.148], [4.515, 9.772, 9.855], [0.749, 9.219, 9.47], [7.755, 7.97, 9.908], [8.814, 7.525, 12.166], [4.967, 3.49, 5.754], [1.839, 7.519, 5.659], [0.459, 8.799, 12.842], [8.409, 1.913, 5.631], [7.998, 6.759, 7.506], [3.024, 1.074, 7.992], [6.411, 4.347, 22.025], [7.523, 2.598, 21.735], [8.293, 9.509, 19.471], [10.244, 9.595, 21.537], [6.79, 0.867, 19.902], [7.854, 0.848, 23.549], [9.346, 7.786, 19.367], [5.045, 0.845, 23.501], [10.243, 2.59, 21.533], [3.747, 9.595, 23.124], [7.223, 0.985, 14.474], [2.275, 9.594, 21.732], [7.525, 9.6, 21.735], [2.766, 6.07, 19.643], [1.16, 0.844, 22.014], [1.606, 4.343, 20.014], [1.161, 7.845, 22.017], [2.603, 7.846, 23.546], [2.602, 0.847, 23.54], [8.999, 2.595, 23.122], [1.161, 4.344, 22.015], [2.865, 2.689, 19.611], [5.443, 6.866, 16.712], [3.351, 4.892, 15.592], [6.412, 7.849, 22.023], [4.376, 9.562, 17.936], [0.332, 7.955, 18.095], [10.511, 1.355, 16.229], [4.995, 9.598, 21.541], [5.279, 5.428, 15.338], [6.594, 2.576, 15.657], [8.998, 9.597, 23.124], [7.856, 4.346, 23.551], [5.634, 0.717, 18.171], [10.297, 0.846, 23.493], [5.046, 4.346, 23.5], [2.274, 6.095, 21.733], [6.409, 0.848, 22.024], [3.649, 4.418, 18.648], [5.027, 1.452, 16.387], [3.748, 6.094, 23.125], [3.745, 2.595, 23.124], [2.97, 9.608, 19.472], [10.242, 6.094, 21.533], [5.045, 7.844, 23.496], [1.932, 2.504, 17.876], [2.602, 4.345, 23.546], [1.564, 7.866, 19.902], [1.645, 9.639, 17.984], [9.001, 6.095, 23.125], [7.855, 7.851, 23.55], [1.597, 0.874, 19.911], [8.059, 2.527, 19.405], [6.941, 9.599, 17.869], [4.994, 6.095, 21.54], [10.297, 4.343, 23.49], [4.994, 2.595, 21.541], [2.274, 2.597, 21.728], [10.297, 7.84, 23.493], [6.766, 8.024, 19.898], [1.716, 6.214, 17.901], [6.688, 4.508, 16.331], [7.117, 4.187, 19.875], [0.337, 0.85, 18.22], [4.051, 1.046, 19.391], [7.523, 6.098, 21.74], [2.188, 4.431, 17.059], [5.611, 8.002, 18.261], [9.651, -0.81, 17.774], [4.006, 7.656, 19.434], [7.099, 2.112, 17.676], [9.958, 7.157, 16.507], [3.378, 3.421, 13.442], [8.732, 1.5, 13.139], [1.316, 3.727, 12.252], [4.505, 10.135, 15.422], [1.419, 1.313, 12.584], [5.959, 6.363, 13.692], [8.521, -0.268, 15.842], [10.206, 3.845, 13.783], [8.367, 5.792, 16.548], [5.507, 0.768, 13.129], [2.444, 8.91, 13.579], [10.368, 8.124, 14.782], [3.605, 0.228, 12.23], [9.321, 0.831, 19.587], [8.92, 3.746, 11.268], [0.52, 4.013, 16.007], [5.374, 3.505, 14.339], [8.361, 5.866, 19.445]]}, "run_times": ["melt and quench of 2 cells with the learned potential PET-MAD, 64 runs (162 atoms): 2,714 to 6,648 s each on 4 vCPUs (AMD EPYC, Intel Xeon).", "r²SCAN relaxation, 126 runs (162 atoms): 126 to 1,139 s each on 16 vCPUs (AMD EPYC, Intel Xeon).", "HSE06 single point, 3 runs (162 atoms): 479 to 527 s each on 16 vCPUs (AMD EPYC)."]}